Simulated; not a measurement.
{"formula": "YNiSn4", "space_group": "Cmmm", "property": "plasma frequency and Fermi velocity", "method": {"name": "r²SCAN", "program": "The DFT code and BoltzTraP2 26.3.1", "known_error": "In our tests on 28 metals, its plasma frequencies missed the measured ones by 13% in the median and were mostly too high, most of all in the magnets Fe and FeSn, at 1.7 and 2.6 times the measured."}, "notes": ["BoltzTraP2 interpolated the bands from 6352 irreducible k-points. The sums over the Fermi surface are at 300 K, without spin–orbit coupling. The plasma frequency is Drude's, unscreened. All electrons are taken to have one mean free path λ, which isn't calculated. Correlations that make electrons heavier are left out.", "The remaining notes are on the crystal's structure and ground state.", "r²SCAN puts grey tin, the reference for Sn, about 0.1 eV per atom too far below white tin, the metal (against the real difference in Mehl et al., arXiv:2010.07168). So a metal's formation energy can be about 0.1 eV too high for each Sn atom, as our fit to measured intermetallics also finds, with a wide scatter. That changes its energy above the hull only where elemental Sn is a competing phase."], "values": {"plasma_frequency_eV": 4.1, "rms_fermi_velocity_1e5_m_per_s": 6.36, "resistivity_times_mean_free_path_1e-16_ohm_m2": 21.5, "lowest_plasma_frequency_eV": 2.3, "highest_plasma_frequency_eV": 5.0, "resistivity_times_mean_free_path_along_best_axis_1e-16_ohm_m2": 14.8, "resistivity_times_mean_free_path_along_worst_axis_1e-16_ohm_m2": 54.5}, "structure": {"cell": {"a": 4.373, "b": 28.833, "c": 4.426}, "sites": [["Y", "4i", 0, 0.3093, 0], ["Ni", "4j", 0, 0.0511, 0.5], ["Sn", "2a", 0, 0, 0], ["Sn", "2c", 0.5, 0, 0.5], ["Sn", "4i", 0, 0.1067, 0], ["Sn", "4j", 0, 0.2157, 0.5], ["Sn", "4j", 0, 0.3928, 0.5]], "relaxed_in": "r²SCAN", "starting_structure": "a calculated one from the Alexandria database"}, "ground_state": {"method": "r²SCAN", "program": "dft", "energy_above_hull_meV_per_atom": 55, "magnetic_order": "none"}, "notes_on_the_results": {"notes": ["The plasma frequency is 5.00 eV along a, 4.49 along c and 2.30 along b, with a root mean square of 4.10. On their own k-mesh, these sums have 0.37 states per eV and atom at the Fermi level.", "The resistivity times λ is 14.8 × 10⁻¹⁶ Ω m² along a, 18.6 along c and 54.5 along b, with a harmonic mean of 21.5."]}, "run_times": {"this_property": ["r²SCAN single point with band energies, 15 runs (12 atoms, 243 k-points): from 12 s (bands at 85 k-points) to 1.9 min (bands at 1,588 k-points) on 16 vCPUs, summing to 12 min.", "BoltzTraP2, band interpolation and Boltzmann transport, 5 runs (12 atoms, 6 bands): from 5 s (85 irreducible k-points) to 33 s (2,397 irreducible k-points) on 4 vCPUs (Intel Xeon), summing to 59 s.", "BoltzTraP2, band interpolation and Boltzmann transport (12 atoms, 6 bands, 6,352 irreducible k-points): 2.9 min on 32 vCPUs (AMD EPYC).", "Together these used 4.8 vCPU-hours."]}}